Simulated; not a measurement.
{"formula": "Rb2NaCoF6", "space_group": "Immm", "property": "surface energy and band edges", "of": {"face": "(0 0 1)", "terminations": ["NaCoF4, with F at 1.95 Å beneath it as cut", "F, with 2 Rb at 0.16 Å beneath it as cut"]}, "method": {"name": "r²SCAN+U (U = 2.3 eV on Co) on a slab", "program": "dft", "known_error": "Magnets with a gap are untested, and on ten faces of other crystals ionisation energies were on average 0.8 eV too low in r²SCAN and 0.4 eV off in HSE06, and up to 1.7 and 1.1 too low. No slab in those tests had a U."}, "notes": ["The slab was started in the crystal's magnetic order, and no other was tried at the face.", "The band edges are the crystal's own, and leave out the face's states in the gap, which either side may hold.", "The moments are sizes, for each element's outermost atoms, however deep those lie. Each is within a sphere whose radius is about 0.4 of its atom's shortest bond, so a change in that bond at the face changes the value by that alone.", "The cut breaks 22.8 Rb–F (2.97 to 2.99 Å), 2.8 Co–F (1.95 Å) and 2.8 Na–F (2.27 Å) bonds per nm², for the two new faces together.", "The slab's two sides differ, so its energy and stress are their means, and any pair of numbers is in the order of the terminations.", "The slab is bare and stoichiometric. A learned potential (PET-OMat) chose its cut and starting positions, from which r²SCAN+U relaxed it, with its middle held. A reconstruction may have been missed.", "The remaining notes are on the crystal's structure and ground state.", "In our tests on five chlorides and bromides, the gap in r²SCAN with a U was up to 1.5 eV too narrow. We have tested no fluoride, whose gap may be several eV too narrow.", "r²SCAN+U can choose the wrong magnetic order, or give one to a crystal that really has none.", "With a U, an order of the d orbitals can distort a crystal far more than it really does."], "caution": "Some of these results are doubtful; see the notes after them.", "values": {"mean_surface_energy_J_per_m2": 0.48, "ionisation_energy_eV": [7.69, 6.5], "electron_affinity_eV": [5.21, 4.02], "filled_surface_states_above_valence_top_eV": 0.52, "mean_tensile_surface_stress_averaged_over_directions_N_per_m": 0.6, "outer_atoms_move_out_from_slab_middle_A": [{"Co": -0.15, "Na": 0.07, "F": {"least": -0.09, "greatest": 0.14}}, {"F": -0.01}], "moment_within_spheres_of_topmost_atoms_μB": [{"Co": 3.05}, {"Co": 3.15}], "their_moment_within_spheres_in_the_crystal_μB": [{"Co": 3.16}, {"Co": 3.16}]}, "structure": {"cell": {"a": 5.897, "b": 5.955, "c": 8.448}, "sites": [["Rb", "4i", 0, 0, 0.2508], ["Na", "2b", 0, 0.5, 0.5], ["Co", "2d", 0.5, 0, 0.5], ["F", "4j", 0.5, 0, 0.269], ["F", "8n", 0.2262, 0.2697, 0]], "relaxed_in": "r²SCAN+U (U = 2.3 eV on Co)", "starting_structure": "a calculated one from the Materials Project", "slab": {"atoms": 60, "thickness_A": 25.3, "surface_cell": {"a": 5.9, "b": 5.95, "gamma": 90.0}}}, "ground_state": {"method": "r²SCAN+U", "program": "dft", "energy_above_hull_meV_per_atom": 0, "magnetic_order": "antiferromagnetic"}, "notes_on_the_results": {"notes": ["A calculation of the band edges in HSE06 failed, since the slab's spins changed in one of its runs.", "In the slab's middle, the orbitals that have a U started from the crystal's own filling. Near its faces they went on from a thinner slab's, which had started from that too. The free atoms were slightly shaken. Some or all of the outer Co ions ended in another filling than the crystal's. The outer ions' other fillings weren't searched, and one may lie lower.", "Another cut of this face, which the learned potential puts about as low or lower, wasn't calculated to the end or failed a check.", "The remaining notes are on the crystal's structure and ground state.", "The crystal's structure is within 0.1 Å of space group Fm-3m.", "The crystal's relaxation began in space group Fm-3m with 10 atoms in the primitive cell, and didn't keep that symmetry."]}, "run_times": {"this_property": ["The learned potential PET-OMat, first guess at the structure, which DFT may not use (20 atoms): 12 s on 4 vCPUs (AMD EPYC).", "The learned potential PET-OMat, screening and relaxations of candidate slabs, 4 runs: from 84 s (at most 96 atoms, 1 face) to 13 min (at most 200 atoms, 5 faces) on 16 vCPUs (AMD EPYC), summing to 18 min.", "r²SCAN+U single point, 16 runs (spin-polarised, cell with vacuum): from 28 s (40 atoms, 9 k-points) to 5.2 min (100 atoms, 9 k-points) on 16 vCPUs (AMD EPYC), summing to 23 min.", "r²SCAN+U single point, 3 runs (20 atoms, spin-polarised): from 21 s (54 k-points) to 23 s (48 k-points) on 4 vCPUs (AMD EPYC), summing to 67 s.", "r²SCAN+U relaxation in a fixed cell, 13 runs (spin-polarised): from 40 s (20 atoms, 40 k-points, 6 steps) to 4.8 min (60 atoms, 6 k-points, cell with vacuum, 7 steps) on 16 vCPUs (AMD EPYC), summing to 31 min.", "r²SCAN+U single point with band energies, 5 runs (spin-polarised, cell with vacuum): from 3.2 min (60 atoms, 16 k-points, bands at 38 k-points) to 6.2 min (100 atoms, 9 k-points, bands at 20 k-points) on 16 vCPUs (AMD EPYC), summing to 23 min.", "r²SCAN+U single point with band energies (20 atoms, 24 k-points, bands at 1 k-point, spin-polarised): 17 s on 4 vCPUs (AMD EPYC).", "HSE06 single point with band energies (20 atoms, 24 k-points, bands at 1 k-point, spin-polarised): 23 s on 16 vCPUs (AMD EPYC).", "HSE06 single point, with its SCF unconverged, 3 runs (60 atoms, spin-polarised, cell with vacuum): from 14 min (4 k-points) to 29 min (6 k-points) on 16 vCPUs (AMD EPYC), summing to 57 min.", "HSE06 single point, unfinished, 2 runs (60 atoms, 4 k-points, spin-polarised, cell with vacuum): 5.0 to 20 h each on 16 vCPUs (AMD EPYC).", "HSE06 single point (40 atoms, 9 k-points, spin-polarised, cell with vacuum): 2.2 h on 16 vCPUs (AMD EPYC).", "Together these used 475 vCPU-hours.", "These runs were for 5 cuts of its faces together."]}}